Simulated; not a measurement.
{"formula": "Bi(SO4)F", "space_group": "C2/m", "property": "Seebeck coefficient against doping and temperature", "of": {"carriers": "electrons"}, "method": {"name": "Boltzmann equation at a constant relaxation time, on r²SCAN's bands with spin–orbit coupling", "program": "The DFT code and BoltzTraP2 26.3.1", "known_error": "In our only tests with gaps over 1 eV in r²SCAN, on three oxides and TiCoSb, whose gaps reach 2.2 eV, it fell short of all 14 measured coefficients, typically by a third."}, "notes": ["BoltzTraP2 interpolated the bands from 300 k-points that symmetry leaves distinct, and misses further points near the edges by about 1 meV.", "Each mass is that of one parabolic band with as many electrons and the same conductivity or Seebeck coefficient.", "The values without an axis are for grains of all orientations side by side. In so low a symmetry the axes are the conductivity's principal ones, which are found anew at each doping and temperature.", "While one sign of carrier conducts, the coefficient depends on how the relaxation time changes with energy, and not on its length. The second set of values has scattering in proportion to the density of states, which in doped crystals missed measurements by more, nearly always falling short, and sometimes had the wrong sign.", "The highest power factor is sought among the dopings of 10¹⁷ to 10²¹ per cm³ that give the coefficient the carriers' own sign, and leave the Fermi level within 0.5 eV of the gap.", "Doping only moves the Fermi level in the static crystal's bands, which is crude at 10²¹ per cm³. Phonon drag and polarons are left out, and whether the crystal can be so doped or so heated isn't calculated.", "The remaining notes are on the crystal's structure and ground state.", "With spin–orbit coupling a gap in r²SCAN is usually too narrow, so it needn't be nearer the real one than the gap without."], "caution": "The crystal's structure or ground state is in some doubt; see the notes after the results.", "structure": {"cell": {"a": 9.209, "b": 7.071, "c": 6.586, "beta": 106.52}, "sites": [["Bi", "4i", 0.2072, 0, 0.1424], ["S", "4i", 0.3479, 0, 0.7253], ["O", "4i", 0.2408, 0, 0.5124], ["O", "4i", 0.4957, 0, 0.2784], ["O", "8j", 0.1849, 0.3339, 0.1517], ["F", "4i", 0.0233, 0, 0.8226]], "relaxed_in": "r²SCAN", "starting_structure": "a calculated one from the Alexandria database"}, "values": {"net_doping_per_cm3": [1e+18, 1e+19, 1e+20, 1e+21], "seebeck_coefficient_microvolt_per_K": {"300 K": [-576, -378, -190, -55], "600 K": [-669, -471, -277, -111], "900 K": [-729, -530, -334, -156]}, "seebeck_coefficient_with_scattering_by_density_of_states_microvolt_per_K": {"300 K": [-517, -320, -136, -18], "600 K": [-605, -407, -213, -49], "900 K": [-661, -463, -266, -88]}, "seebeck_coefficient_by_axis_microvolt_per_K": {"best conducting": {"300 K": [-576, -379, -191, -58], "600 K": [-674, -476, -282, -121], "900 K": [-739, -541, -345, -169]}, "second": {"300 K": [-578, -381, -194, -57], "600 K": [-667, -469, -274, -95], "900 K": [-711, -513, -316, -125]}, "third": {"300 K": [-567, -370, -179, -22], "600 K": [-643, -445, -249, -80], "900 K": [-702, -503, -307, -134]}}, "conductivity_over_relaxation_time_1e18_per_ohm_m_s": {"300 K": [0.026, 0.26, 2.5, 18], "600 K": [0.021, 0.21, 2.0, 15], "900 K": [0.016, 0.16, 1.6, 13]}, "conductivity_over_relaxation_time_by_axis_1e18_per_ohm_m_s": {"best conducting": {"300 K": [0.05, 0.5, 4.8, 34], "600 K": [0.04, 0.4, 3.9, 30], "900 K": [0.032, 0.32, 3.2, 27]}, "second": {"300 K": [0.02, 0.2, 2.0, 15], "600 K": [0.016, 0.16, 1.6, 12], "900 K": [0.012, 0.12, 1.2, 9.3]}, "third": {"300 K": [0.0089, 0.088, 0.83, 4.1], "600 K": [0.0061, 0.06, 0.57, 3.5], "900 K": [0.0042, 0.041, 0.4, 2.9]}}, "fermi_level_above_the_conduction_band_bottom_eV": {"300 K": [-0.11, -0.05, 0.02, 0.15], "600 K": [-0.28, -0.16, -0.04, 0.13], "900 K": [-0.48, -0.3, -0.12, 0.09]}, "conductivity_mass_in_electron_masses": {"300 K": [1.1, 1.1, 1.1, 1.6], "600 K": [1.4, 1.4, 1.4, 1.8], "900 K": [1.7, 1.7, 1.8, 2.2]}, "seebeck_mass_in_electron_masses": {"300 K": [1.9, 1.9, 1.9, 1.8], "600 K": [1.9, 2.0, 2.0, 2.0], "900 K": [2.1, 2.1, 2.1, 2.1]}, "highest_power_factor_over_relaxation_time_1e10_W_per_m_K2_s": {"300 K": 9.6, "600 K": 21, "900 K": 32}, "doping_at_that_power_factor_per_cm3": {"300 K": 2e+20, "600 K": 4e+20, "900 K": 9e+20}, "seebeck_coefficient_at_that_power_factor_microvolt_per_K": {"300 K": -149, "600 K": -162, "900 K": -164}, "gap_of_these_bands_eV": 3.84}, "ground_state": {"method": "r²SCAN", "program": "dft", "energy_above_hull_meV_per_atom": 12, "magnetic_order": "none"}, "notes_on_the_results": {"notes": ["The bands have a gap of 3.84 eV, against a gap of 4.74 eV without spin–orbit coupling.", "Within 0.3 eV of their bottom, the conduction bands have minima at a point near k = (0, 0.42, 0.5) (2 valleys) and at the zone-boundary point k = (0.5, 0.5, −0.5) (2 valleys, 0.28 eV higher). Here k is in the reciprocal axes of the conventional cell. Valleys with a barrier of under 15 meV between them count as one.", "The remaining notes are on the crystal's structure and ground state.", "Another structure of this formula, one built by analogy with a form of YSO₄F, in space group Pnma, lies 9 meV per atom below the crystal.", "Without spin–orbit coupling, a wide gap in r²SCAN of an oxide of Bi is typically within about 10% of the measured edge of absorption."]}, "run_times": {"this_property": ["r²SCAN+SOC single point with band energies, 3 runs (14 atoms, 48 k-points): from 15 s (bands at 57 k-points) to 42 s (bands at 197 k-points) on 16 vCPUs (Intel Xeon), summing to 78 s.", "BoltzTraP2, band interpolation and Boltzmann transport (14 atoms, 8 bands, 300 irreducible k-points): 6 s on 4 vCPUs (AMD EPYC).", "BoltzTraP2, band interpolation and search for valleys (14 atoms, 8 bands, 300 irreducible k-points): 3 s on 4 vCPUs (AMD EPYC).", "Together these used 21 vCPU-minutes."]}}